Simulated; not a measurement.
{"formula": "CuI", "space_group": "P6_3mc", "property": "surface energy and band edges", "of": {"face": "(1 0 -1 0)", "termination": "CuI, with CuI at 1.22 Å beneath it as cut"}, "method": {"name": "r²SCAN+rVV10 on a slab, with HSE06 for the band edges that are marked so", "program": "dft", "known_error": "In our tests on ten faces, ionisation energies were on average 0.4 eV off in HSE06 and 0.8 in r²SCAN, and up to 1.1 and 1.7 too low (MgO), and seven faces' affinities 0.3 and 0.4 eV off on average, and up to 0.9 and 1.2; the surface energy is untested."}, "notes": ["The cut breaks 6.8 Cu–I (2.59 Å) bonds per nm², for the two new faces together.", "The slab is bare and stoichiometric. A learned potential (PET-OMat) chose its cut and starting positions, from which r²SCAN+rVV10 relaxed it, with its middle held. A reconstruction may have been missed.", "The remaining notes are on the crystal's structure and ground state.", "r²SCAN binds monovalent Cu in halides too weakly against divalent Cu and the metal, by 0.3 to 0.5 eV for each Cu atom in our tests against measurement. So it makes the real CuCl, CuBr and CuI unstable, and halides with less Cu too stable.", "r²SCAN+rVV10 puts Cu's and Ag's filled d levels too high, so such a compound's gap is typically 1 to 2 eV too narrow, and can close.", "With spin–orbit coupling a gap in r²SCAN+rVV10 is usually too narrow, so it needn't be nearer the real one than the gap without."], "caution": "The crystal's structure or ground state is in some doubt; see the notes after the results.", "structure": {"cell": {"a": 4.212, "c": 6.958}, "sites": [["Cu", "2b", "1/3", "2/3", 0], ["I", "2b", "1/3", "2/3", 0.3711]], "relaxed_in": "r²SCAN+rVV10", "starting_structure": "a calculated one from the Materials Project", "slab": {"atoms": 24, "thickness_A": 21.9, "surface_cell": {"a": 4.21, "b": 6.96, "gamma": 90.0}}}, "values": {"surface_energy_J_per_m2": 0.26, "ionisation_energy_eV": 4.82, "electron_affinity_eV": 3.1, "ionisation_energy_hse06_eV": 5.56, "electron_affinity_hse06_eV": 2.81, "gap_at_face_eV": 1.73, "tensile_surface_stress_averaged_over_directions_N_per_m": 0.0, "outer_atoms_move_out_from_slab_middle_A": {"Cu": -0.86, "I": 0.14}}, "measured": ["Measured on CuI (F-43m): electron affinity 2.1 eV.", "Measured on CuI (F-43m): ionisation energy 6 eV (photoemission threshold)."], "ground_state": {"method": "r²SCAN+rVV10", "program": "dft", "energy_above_hull_meV_per_atom": 28, "magnetic_order": "none"}, "notes_on_the_results": {"notes": ["The values leave out spin–orbit coupling, which takes the crystal's gap from 1.73 to 1.57 eV, and can move both band edges.", "The remaining notes are on the crystal's structure and ground state.", "Another structure of this formula, one from the Materials Project in space group P3m1, lies 14 meV per atom below the crystal."]}, "run_times": {"this_property": ["The learned potential PET-OMat, first guess at the structure, which DFT may not use (4 atoms): 15 s on 4 vCPUs (AMD EPYC).", "The learned potential PET-OMat, screening and relaxations of candidate slabs, 4 runs (at most 128 atoms): from 24 s (1 face) to 3.5 min (12 faces) on 16 vCPUs (AMD EPYC), summing to 6.8 min.", "r²SCAN+rVV10 relaxation in a fixed cell, 7 runs (cell with vacuum): from 14 s (16 atoms, 12 k-points, 5 steps) to 57 s (48 atoms, 6 k-points, 6 steps) on 16 vCPUs (AMD EPYC), summing to 3.7 min.", "r²SCAN+rVV10 single point, 12 runs: from 8 s (4 atoms, 108 k-points) to 1.8 min (4 atoms, 1,911 k-points) on 4 vCPUs (AMD EPYC), summing to 6.1 min.", "r²SCAN+rVV10 single point, 9 runs: from 19 s (40 atoms, 9 k-points, cell with vacuum) to 3.9 min (56 atoms, 52 k-points, cell with vacuum) on 16 vCPUs (AMD EPYC), summing to 9.9 min.", "r²SCAN+rVV10 single point with band energies, 3 runs (cell with vacuum): from 45 s (24 atoms, 15 k-points, bands at 26 k-points) to 93 s (48 atoms, 6 k-points, bands at 14 k-points) on 16 vCPUs (AMD EPYC), summing to 3.2 min.", "r²SCAN+rVV10 single point with band energies, 2 runs (4 atoms, bands at 1 k-point): 4 s (75 k-points) and 6 s (144 k-points) on 4 vCPUs (AMD EPYC).", "HSE06 single point (4 atoms, 144 k-points): 13 s on 16 vCPUs (AMD EPYC).", "HSE06 single point, 3 runs (cell with vacuum): from 28 s (16 atoms, 6 k-points) to 91 s (32 atoms, 4 k-points) on 16 vCPUs (AMD EPYC), summing to 2.8 min.", "Together these used 7.5 vCPU-hours.", "These runs were for 6 cuts of its faces together."]}}